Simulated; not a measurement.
{"formula": "Cu3(AsF6)F6", "space_group": "Im-3m", "property": "surface energy and work function", "of": {"face": "(2 1 1)", "termination": "half a plane of Cu, with F at 0.14 Å beneath it as cut"}, "method": {"name": "r²SCAN on a slab", "program": "dft", "known_error": "In our r²SCAN tests on four faces of Fe and Ni, work functions were 0.25 to 1.0 eV too low, and Fe's mean surface energy matched measurement; other magnets' are untested."}, "notes": ["The slab was started in the crystal's magnetic order, and no other was tried at the face.", "The surface stress is rough: in our test on one face of a metal, it went from 0.8 to 1.9 N/m with the mesh and the thickness.", "The moments are sizes, for each element's outermost atoms, however deep those lie. Each is within a sphere whose radius is about 0.4 of its atom's shortest bond, so a change in that bond at the face changes the value by that alone.", "The cut leaves half of one plane on each side, and a face that ends in a whole plane can have very different values.", "The cut breaks 11.3 Cu–F (1.90 to 2.07 Å) bonds per nm², for the two new faces together.", "The slab is bare and stoichiometric. A learned potential (PET-OMat) chose its cut and starting positions, from which r²SCAN relaxed it, with its middle held. A reconstruction may have been missed, and no other thickness was tried.", "The remaining notes are on the crystal's structure and ground state.", "Without a U, r²SCAN can turn an insulating oxide or halide with moments into a metal.", "r²SCAN can give a metal moments that are too large, or that the real one lacks, and can choose the wrong order."], "caution": "Some of these results are doubtful; see the notes after them.", "structure": {"cell": {"a": 7.601}, "sites": [["Cu", "6b", 0, 0.5, 0.5], ["As", "2a", 0, 0, 0], ["F", "12d", 0.25, 0, 0.5], ["F", "12e", 0.2275, 0, 0]], "relaxed_in": "r²SCAN", "starting_structure": "a calculated one from the Materials Project", "slab": {"atoms": 128, "thickness_A": 12.4, "surface_cell": {"a": 10.75, "b": 13.17, "gamma": 90.0}}}, "values": {"surface_energy_J_per_m2": null, "work_function_eV": 8.24, "tensile_surface_stress_averaged_over_directions_N_per_m": -0.1, "outer_atoms_move_out_from_slab_middle_A": {"Cu": -1.16}, "moment_within_spheres_of_topmost_atoms_μB": {"Cu": 0.65}, "their_moment_within_spheres_in_the_crystal_μB": {"Cu": 0.87}}, "ground_state": {"method": "r²SCAN", "program": "dft", "energy_above_hull_meV_per_atom": 53, "magnetic_order": "antiferromagnetic"}, "notes_on_the_results": {"notes": ["Relaxed in a learned potential, the crystal would itself distort in this face's cell. That may have lowered the surface energy by up to 0.10 J/m², so it isn't given as a value. The slab's free planes may have distorted too, so its other values are less sure.", "Relaxing moves Cu atoms by up to 1.3 Å, so the values are of a face that has rearranged, and may no longer end as it was cut.", "The remaining notes are on the crystal's structure and ground state.", "The ground state's Fermi level lies about 0.2 eV below a gap of about 0.9 eV, with 2 holes between them for every 32 atoms."]}, "run_times": {"this_property": ["The learned potential PET-OMat, first guess at the structure, which DFT may not use (32 atoms): 7 s on 4 vCPUs (AMD EPYC).", "The learned potential PET-OMat, screening and relaxations of candidate slabs, 5 runs: from 11 s (at most 96 atoms) to 7.8 min (at most 143 atoms, 2 faces) on 16 vCPUs, summing to 27 min.", "r²SCAN relaxation in a fixed cell, 4 runs (spin-polarised, cell with vacuum): from 3.0 min (64 atoms, 25 k-points, 6 steps) to 22 min (128 atoms, 12 k-points, 7 steps) on 16 vCPUs (Intel Xeon), summing to 35 min.", "r²SCAN single point, 7 runs (spin-polarised): from 57 s (32 atoms, 576 k-points) to 27 min (128 atoms, 30 k-points, cell with vacuum) on 16 vCPUs (Intel Xeon), summing to 51 min.", "r²SCAN single point with band energies (64 atoms, 48 k-points, bands at 14 k-points, spin-polarised, cell with vacuum): 6.5 min on 16 vCPUs (Intel Xeon).", "Together these used 32 vCPU-hours.", "These runs were for 4 cuts of its faces together."]}}